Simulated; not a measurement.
{"formula": "Fr2UI6", "space_group": "Fm-3m", "property": "magnetic ground state among collinear orders", "method": {"name": "r²SCAN+U (U = 1 eV on uranium)", "program": "dft", "known_error": "On oxides and halides of Ce and uranium we have tested it on only two measured magnets, which are too few to give its error."}, "notes": ["The moments are spins alone, and a site's is that within a sphere whose radius is about 0.4 of its atom's shortest bond.", "The values with spin–orbit coupling rest on a further run, with no atom moved and the spins started along c. All the others leave it out. A small change in an actinide's spin doesn't show that the coupling matters little.", "Nearly all the compounds of Fr from which the hull is built are copies of like elements' compounds, so a missing competing phase is likelier than usual.", "The moments on uranium are the spins alone, without the orbital moment, which opposes the spin and is usually as large or larger. The real moments on uranium, and their order, may be quite different, or they may vanish.", "In our tests on UO₂, CeO₂ and CeF₃, the gap in r²SCAN+U was about 1 to 3 eV too narrow (against the measured gaps in Chen and Kaltsoyannis, J. Phys. Chem. C 126, 11426, 2022; Lukens et al., Chemical Science, 2023; and Itoh et al., Journal of Luminescence, 2009).", "With spin–orbit coupling a gap in r²SCAN+U is usually too narrow, so it needn't be nearer the real one than the gap without."], "caution": "Some of these results are doubtful; see the notes after them.", "values": {"magnetic_order": "antiferromagnetic", "kind_of_order_is_decided_in_this_method": true, "net_moment_μB_per_formula_unit": 0.0, "site_moments_μB": {"U": [2.09, -2.09], "I": [0.03, -0.03]}, "with_spin_orbit": {"sizes_of_spin_moments_μB": {"U": 1.97}}, "without_it_on_the_same_k_points": {"sizes_of_spin_moments_μB": {"U": 2.09}}, "list_of_orders": [{"order": "the ground state's order (spins opposed in 2/3 of the U–U pairs at 8.56 Å and 2/3 at 8.60 Å)", "energy_meV_per_magnetic_atom": -0.8}, {"order": "spins opposed in 2/3 of the U–U pairs at 8.56 Å and 1/3 at 8.60 Å", "energy_meV_per_magnetic_atom": -0.7}, {"order": "parallel spins", "energy_meV_per_magnetic_atom": 0}, {"order": "spins opposed in none of the U–U pairs at 8.56 Å and all at 8.60 Å", "energy_meV_per_magnetic_atom": 0.1}]}, "structure": {"cell": {"a": 12.138}, "sites": [["Fr", "8c", 0.25, 0.25, 0.25], ["U", "4a", 0, 0, 0], ["I", "24e", 0.249, 0, 0]], "relaxed_in": "r²SCAN+U (U = 1 eV on uranium)", "starting_structure": "a guess, made by putting other elements into another crystal's structure, with its cell estimated from like compounds, by learned potentials and a fit to DFT's volumes"}, "ground_state": {"method": "r²SCAN+U", "program": "dft", "energy_above_hull_meV_per_atom": 0}, "notes_on_the_results": {"notes": ["By their coarse meshes of k-points, the list's energies can be several meV off.", "Spins are opposed in 2/3 of the U–U pairs at 8.58 Å and in none at 12.14 Å. The spins form alternating (100) layers, 6.1 Å apart. With its spins parallel, the net moment is 2.00 μB per formula unit, which counts the spin outside the spheres too. The spins lie 8.6 Å or more apart and hardly couple, so they would be paramagnetic at all but the lowest temperatures.", "This is the lowest state found from five collinear starts. The list's distances and energies, per U, are from rougher runs with fewer k-points, on the structure relaxed from parallel spins. With the full k-points, and relaxed only where that promised a gain, this state lies 0.6 meV per U below parallel spins. Relaxing this order promised next to no gain, so its structure is the one to which the parallel start relaxed. The list leaves out the state without moments, which lies at +1269.", "An order of the f orbitals strains the crystal by up to 0.4%, which is averaged out in the structure that is given.", "The electrons with a U may settle in several states, and this is the lowest that a search found in this cell. The orbitals with a U have less symmetry than the starting structure, and the atoms were free to follow. A run that starts from free atoms' orbitals, with high parallel spins, ends instead in a metal. Before DFT's relaxation, which may have begun from a structure that a learned potential had relaxed, that lies 54 meV per atom above the lowest state that a search of the orbitals finds.", "The ground state's band edges weren't searched for again with spin–orbit coupling, so its gap with that may be too wide."]}}